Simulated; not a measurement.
{"formula": "Sr2CrReO6", "space_group": "Fm-3m", "property": "electric field gradients and quadrupole couplings", "method": {"name": "r²SCAN+U (U = 1 eV on Cr)", "program": "dft", "known_error": "In our tests on 74 crystals, none a known magnet or with a U, 83 quadrupole couplings lay typically 10% from the measured ones, but small ones can be far off, and in four salts with nearly degenerate d orbitals Fe's Mössbauer splittings were mostly 1.6 to 3 times too large."}, "notes": ["The gradients are for atoms at rest. Vzz is the tensor's principal value of largest size. A coupling is the size of eQVzz/h, for the isotope's tabulated quadrupole moment Q (Stone, IAEA, INDC(NDS)-0833, 2021).", "Spin–orbit coupling is left out, which can move the gradients at and beside Re. In our tests it moved some heavy elements' by next to nothing, and Bi's in Bi₂Se₃ by over half.", "The gradients are those of the magnetic state, whose order, uneven filling of the orbitals or slight distortion can give a site a gradient or an asymmetry that the structure's symmetry forbids. Where it makes a site's atoms differ, the largest is given. An NQR line leaves out the hyperfine field of that order, which would split it.", "The remaining notes are on the crystal's structure and ground state.", "The magnetic orders were compared without spin–orbit coupling, which is strong on Re, and can change which is lowest.", "r²SCAN+U can choose the wrong magnetic order, or give one to a crystal that really has none."], "caution": "The crystal's structure or ground state is in some doubt; see the notes after the results.", "structure": {"cell": {"a": 7.818}, "sites": [["Sr", "8c", 0.25, 0.25, 0.25], ["Cr", "4a", 0, 0, 0], ["Re", "4b", 0.5, 0.5, 0.5], ["O", "24e", 0.2508, 0, 0]], "relaxed_in": "r²SCAN+U (U = 1 eV on Cr)", "starting_structure": "a calculated one from the Materials Cloud three-dimensional crystals database, as copied in the data set Massive Atomic Diversity"}, "values": {"sites": {"Sr": {"Vzz_1e21_V_per_m2": 0.0}, "Cr": {"Vzz_1e21_V_per_m2": 0.0}, "Re": {"Vzz_1e21_V_per_m2": 0.0}, "O": {"Vzz_1e21_V_per_m2": 5.69, "asymmetry": 0.0, "Vzz_axis": "along ⟨100⟩ (along its bonds to Cr and Re)", "isotope": "17O", "quadrupole_coupling_size_MHz": 3.52, "highest_NQR_line_MHz": 1.06}}}, "ground_state": {"method": "r²SCAN+U", "program": "dft", "energy_above_hull_meV_per_atom": 0, "magnetic_order": "ferrimagnetic"}, "notes_on_the_results": {"notes": ["Among the atoms of O, Vzz lies along 3 different directions.", "By Löwdin's projections, O's p orbital along the axis of Vzz holds 1.57 electrons, and the two across it 1.71 each on average. These counts move charge from anions to cations, so they compare only between sites with like neighbours, and to about 0.03 electron. In our tests an imbalance of under 0.2 electron followed the gradient poorly.", "The remaining notes are on the crystal's structure and ground state.", "The electrons with a U may settle in several states, and this is the lowest that a search found in this cell.", "The crystal comes out as a metal with its U, which suits insulators: a U favours moments, and an order of charges or orbitals that would open a gap can be missed."]}, "run_times": {"this_property": ["r²SCAN+U single point with electric field gradients, 2 runs (10 atoms, spin-polarised): 12 s (12×12×12 k-mesh) and 16 s (15×15×15 k-mesh) on 16 vCPUs (AMD EPYC).", "r²SCAN+U single point (10 atoms, 9×9×9 k-mesh, spin-polarised): 23 s on 4 vCPUs (AMD EPYC).", "Together these used 9.0 vCPU-minutes."]}}